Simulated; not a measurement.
{"material": "amorphous SiO₂/largely crystalline HfO₂ with an oxide layer of 75% Sm and 25% Al", "family": "dipole layers between amorphous silica and largely crystalline hafnia", "design": {"dopant": "Sm", "codopant": "Al", "share": 25}, "added_cations_1e14_per_cm2": {"Al": 1.81, "Sm": 5.44}, "method": "Learned potentials made this structure. NEP89 quenched the two films, and PET-MAD relaxed them, and then, with every mass set to 25 u, melted the middle of the stack at 5000 K, held it at 3200 K for 4.5 ps, cooled it to 1400 K in 9 ps and then to 100 K, and relaxed it. r²SCAN in our DFT code at 500 eV (PAW, Γ point, dipole correction) then relaxed it for up to 12 steps, towards 0.12 eV/Å. Atoms tagged 0 stayed where the potentials put them, and those tagged 2 moved as one body. The undoped stacks' and crystalline oxides' values were calculated beforehand in our DFT code, with the same PAW files. A threshold shift is the vacuum step of a blank, which is the same stack with a layer of HfO₂, less this stack's. The learned potential is poor for open 4f shells, so it melted Y in place of Sm, and only the DFT relaxation tells the two apart. There Sm is trivalent, with its 4f electrons held in the core, so their levels are left out of the gap.", "check_against_measurements": "This method missed its check: for six elements, differences between mean shifts were 0.32 V off, where 0.25 was allowed and predicting no change gives 0.44. That supports a large change's direction, and not its size. The other quantities are unchecked. Measured with Al alone, in other stacks: +40 mV for each 10¹⁴/cm² (Suarez-Segovia et al., IEEE Electron Device Letters), and +0.12 V for 0.56 nm of its oxide (Zheng et al., IEEE Transactions on Electron Devices, 2022). No measured shift was compared for Sm.", "limits": "There is no silicon channel, gate metal or fixed charge, and the layer was put at the interface by hand. The potentials have no explicit long-range electrostatics. PET-MAD's energies favour large dipoles more than r²SCAN's do, so it probably exaggerates differences between layers. The slab's free faces can set its gap. The melt's height is fixed by an assumed volume for each oxide, which the added thickness mostly repeats.", "note": "This is one small glass. Its step scatters from glass to glass by 0.6 to 1.2 V, depending on the layer, so only the mean of many is a prediction. A state's shares are as our DFT code divides it among the atoms, and another division would give other shares.", "caution": "Some of these results are doubtful; see the notes after them.", "zero_of_the_shifts": "The blank only adds HfO₂ to HfO₂, which should shift nothing, yet its vacuum step lies 0.26 ± 0.05 V from that of the stack with no layer, for an unknown cause. So the zero of these shifts is unsure by about that much, and those from the blank were mostly more negative than the measured ones.", "threshold_shift_of_all_cells_V": {"mean": -0.41, "standard_error": 0.08, "cells": 128, "mean_from_the_stack_with_no_layer": -0.145}, "r2SCAN": {"vacuum_step_hafnia_less_silica_eV": -0.953, "slab_gap_eV": 3.95, "highest_filled_state_shares": {"O": 0.95, "Si": 0.0, "Hf": 0.05, "Sm": 0.0, "Al": 0.0}, "lowest_empty_state_shares": {"O": 0.55, "Si": 0.01, "Hf": 0.26, "Sm": 0.17, "Al": 0.0}, "threshold_shift_V": -0.101, "largest_force_left_eV_per_angstrom": 1.769, "dopants": {"Al": {"effective_coordination_number": 4.31, "oxygen_bond_angstrom": 1.815, "share_of_its_oxygens_on_Si": 0.25, "share_of_its_oxygens_on_Hf": 0.5}, "Sm": {"effective_coordination_number": 5.64, "oxygen_bond_angstrom": 2.358, "share_of_its_oxygens_on_Si": 0.31, "share_of_its_oxygens_on_Hf": 0.69}}, "Si_O_Si_bridges": 42, "oxygens_on_one_Si": 12, "O_O_bonds": 0}, "structure_from_the_learned_potentials": {"cell_angstrom": [10.5, 10.5, 29.0], "elements": "O Si O O O Si Si Si Si O O Si O O Si O O Si O O O Si O O O O O Si Si Si O O O O O Si O Si O Si O O O Si Si O O O Si Si O O Si O Si O O O O O O Si O O Si O O O O O O Si Hf O O Hf O Hf O Hf O O Hf O Hf O O O O O Hf Hf Hf O O Hf O O O Hf O Hf O Hf O O O O Hf Hf Hf Hf O Hf O O O Hf O O O O O Hf O Hf O O O O Hf O O O O Hf O O O O O Hf O O Sm Sm O Al O Sm Sm O O Sm Al O Sm O O O O O O O", "tags": "00010110100001111010110111100011010001011100000110011110100001100101011122221121112222111111222122112222111122111222211221212211111221112122221111111111111111111111", "positions_angstrom": [[9.705, 2.914, 5.214], [5.353, 4.503, 6.624], [2.316, 9.972, 5.738], [6.401, 3.977, 10.704], [0.91, 6.389, 7.554], [9.335, 6.386, 11.879], [6.606, 9.565, 10.953], [0.956, 6.766, 5.955], [1.696, 7.039, 11.63], [6.154, 0.969, 7.82], [7.594, 1.298, 5.652], [10.492, 2.656, 8.364], [0.578, 3.699, 7.268], [7.609, 8.666, 10.096], [6.04, 4.091, 12.312], [1.687, 7.229, 10.022], [1.795, 10.1, 10.305], [9.18, 1.547, 5.99], [5.478, 9.995, 9.892], [6.654, 5.392, 6.245], [9.668, 4.796, 11.98], [4.273, 2.022, 11.402], [1.204, 1.643, 8.742], [9.762, 8.243, 15.864], [8.202, 6.765, 12.946], [5.538, 2.468, 12.422], [1.078, 3.177, 11.421], [7.882, 5.614, 7.251], [3.874, 9.891, 6.275], [2.011, 6.292, 8.74], [0.184, 7.261, 12.176], [6.309, 6.38, 9.78], [5.508, 2.968, 6.107], [2.161, 5.518, 12.0], [10.183, 0.298, 5.641], [0.75, 9.684, 6.204], [4.953, 0.424, 5.572], [7.701, 7.193, 9.513], [9.308, 1.839, 7.589], [2.223, 4.242, 10.989], [9.77, 0.282, 9.917], [5.134, 5.406, 12.575], [0.666, 5.363, 5.132], [6.073, 1.426, 6.254], [3.725, 6.947, 6.437], [9.153, 5.271, 6.406], [5.13, 4.514, 8.246], [2.157, 4.805, 9.457], [9.984, 3.442, 11.179], [10.303, 4.247, 5.947], [4.221, 5.457, 5.98], [9.874, 3.517, 9.574], [0.782, 0.107, 9.209], [10.201, 0.028, 12.527], [6.314, 4.799, 9.341], [3.804, 10.355, 7.839], [9.093, 2.228, 11.697], [2.442, 7.147, 5.501], [4.506, 8.368, 6.2], [0.769, 9.697, 7.837], [0.193, 8.203, 5.738], [9.218, 0.616, 11.43], [7.586, 0.226, 11.603], [7.91, 7.113, 7.901], [4.909, 0.551, 8.789], [3.751, 0.817, 12.332], [7.689, 4.542, 8.472], [4.453, 1.738, 9.804], [3.37, 6.848, 8.034], [3.546, 3.453, 11.363], [8.945, 6.551, 10.312], [10.054, 9.226, 17.112], [0.898, 6.464, 23.43], [0.889, 2.462, 21.862], [0.897, 4.987, 22.046], [4.396, 1.21, 23.442], [9.173, 2.462, 15.639], [5.373, 3.263, 16.575], [2.647, 5.313, 23.862], [0.725, 4.028, 19.286], [3.413, 2.623, 16.314], [2.593, 0.169, 16.991], [6.145, 3.873, 22.336], [6.147, 0.062, 23.868], [0.894, 1.207, 23.441], [7.893, 10.24, 22.047], [6.264, 9.198, 20.143], [2.691, 4.002, 20.145], [2.592, 8.778, 20.168], [9.636, 8.685, 20.179], [5.105, 6.508, 16.904], [8.045, 1.148, 16.48], [7.896, 6.463, 23.432], [4.392, 7.711, 21.854], [0.896, 10.242, 22.04], [7.782, 8.139, 15.946], [2.644, 2.504, 23.816], [7.891, 2.463, 21.856], [1.31, 2.398, 18.22], [3.111, 1.59, 18.168], [6.148, 7.753, 23.81], [7.895, 1.212, 23.44], [4.396, 10.238, 22.053], [2.646, 3.871, 22.34], [7.402, 9.988, 15.351], [6.712, 7.643, 17.568], [4.362, 0.296, 19.184], [6.311, 4.792, 17.681], [6.145, 9.125, 22.338], [9.645, 9.128, 22.326], [2.989, 9.09, 15.761], [4.453, 4.736, 19.477], [8.221, 6.167, 19.355], [4.396, 6.458, 23.437], [2.639, 7.756, 23.807], [9.638, 2.507, 23.818], [7.891, 7.713, 21.847], [0.891, 7.806, 19.707], [0.987, 5.983, 19.104], [9.647, 5.318, 23.86], [4.395, 4.987, 22.047], [7.38, 2.059, 18.189], [9.646, 7.758, 23.797], [4.409, 8.676, 19.386], [4.392, 2.459, 21.857], [2.644, 9.124, 22.332], [8.656, 5.458, 15.493], [6.41, 6.927, 14.989], [9.52, 3.774, 20.233], [4.082, 8.338, 17.448], [7.836, 8.041, 19.492], [9.647, 0.063, 23.858], [6.146, 5.312, 23.86], [4.942, 4.78, 15.436], [3.615, 5.178, 17.633], [7.978, 4.309, 18.921], [2.641, 0.061, 23.861], [3.395, 7.008, 15.331], [7.895, 4.99, 22.045], [0.898, 7.712, 21.843], [6.142, 2.504, 23.811], [9.644, 3.875, 22.341], [6.236, 3.862, 20.21], [4.508, 9.467, 14.639], [5.823, 0.414, 13.712], [6.017, 1.548, 19.923], [0.84, 8.719, 17.906], [9.682, 4.149, 15.974], [10.021, 0.305, 16.73], [2.755, 4.846, 15.625], [1.043, 1.544, 15.794], [4.717, 2.796, 18.545], [1.716, 10.221, 14.676], [1.833, 10.127, 12.411], [7.568, 5.658, 14.166], [8.567, 9.173, 17.858], [4.733, 7.374, 13.323], [5.889, 9.016, 12.304], [4.94, 6.668, 19.267], [6.311, 1.839, 15.551], [2.699, 8.023, 12.43], [7.205, 4.148, 13.406], [0.864, 3.868, 15.475], [9.666, 4.188, 17.764]]}, "structure_after_r2SCAN": {"cell_angstrom": [10.5, 10.5, 29.0], "elements": "O Si O O O Si Si Si Si O O Si O O Si O O Si O O O Si O O O O O Si Si Si O O O O O Si O Si O Si O O O Si Si O O O Si Si O O Si O Si O O O O O O Si O O Si O O O O O O Si Hf O O Hf O Hf O Hf O O Hf O Hf O O O O O Hf Hf Hf O O Hf O O O Hf O Hf O Hf O O O O Hf Hf Hf Hf O Hf O O O Hf O O O O O Hf O Hf O O O O Hf O O O O Hf O O O O O Hf O O Sm Sm O Al O Sm Sm O O Sm Al O Sm O O O O O O O", "tags": "00010110100001111010110111100011010001011100000110011110100001100101011122221121112222111111222122112222111122111222211221212211111221112122221111111111111111111111", "positions_angstrom": [[9.705, 2.914, 5.214], [5.353, 4.503, 6.624], [2.316, 9.972, 5.738], [6.267, 3.955, 10.657], [0.91, 6.389, 7.554], [9.356, 6.353, 11.893], [6.732, 9.626, 10.783], [0.956, 6.766, 5.955], [1.715, 6.919, 11.648], [6.154, 0.969, 7.82], [7.594, 1.298, 5.652], [10.492, 2.656, 8.364], [0.578, 3.699, 7.268], [7.747, 8.716, 9.964], [6.012, 3.954, 12.271], [1.682, 7.17, 10.05], [1.8, 10.048, 10.282], [9.18, 1.547, 5.99], [5.507, 9.938, 9.806], [6.654, 5.392, 6.245], [9.784, 4.792, 11.964], [4.218, 1.92, 11.412], [1.204, 1.643, 8.742], [10.262, 8.295, 15.098], [8.159, 6.659, 12.907], [5.527, 2.349, 12.383], [1.096, 3.092, 11.36], [7.882, 5.614, 7.251], [3.874, 9.891, 6.275], [2.011, 6.292, 8.74], [0.22, 7.217, 12.2], [6.365, 6.388, 9.841], [5.508, 2.968, 6.107], [2.156, 5.392, 12.005], [10.183, 0.298, 5.641], [0.75, 9.684, 6.204], [4.953, 0.424, 5.572], [7.766, 7.195, 9.51], [9.308, 1.839, 7.589], [2.229, 4.161, 10.928], [9.811, 0.321, 9.894], [4.877, 5.056, 12.789], [0.666, 5.363, 5.132], [6.073, 1.426, 6.254], [3.725, 6.947, 6.437], [9.153, 5.271, 6.406], [5.13, 4.514, 8.246], [2.188, 4.784, 9.426], [10.017, 3.43, 11.168], [10.303, 4.247, 5.947], [4.221, 5.457, 5.98], [9.865, 3.522, 9.568], [0.813, 0.105, 9.197], [10.13, -0.01, 12.524], [6.31, 4.816, 9.327], [3.804, 10.355, 7.839], [9.136, 2.237, 11.718], [2.442, 7.147, 5.501], [4.506, 8.368, 6.2], [0.769, 9.697, 7.837], [0.193, 8.203, 5.738], [9.246, 0.643, 11.39], [7.609, 0.348, 11.413], [7.91, 7.113, 7.901], [4.909, 0.551, 8.789], [3.662, 0.761, 12.347], [7.689, 4.542, 8.472], [4.438, 1.692, 9.817], [3.37, 6.848, 8.034], [3.526, 3.367, 11.364], [8.99, 6.539, 10.318], [10.743, 9.058, 16.419], [1.501, 6.348, 23.03], [1.492, 2.346, 21.462], [1.5, 4.872, 21.646], [4.998, 1.094, 23.042], [9.803, 2.469, 15.314], [5.943, 3.256, 16.325], [3.25, 5.198, 23.462], [1.322, 4.037, 18.857], [4.054, 2.6, 15.841], [3.292, 0.211, 16.673], [6.748, 3.758, 21.936], [6.75, -0.054, 23.468], [1.497, 1.091, 23.042], [8.496, 10.125, 21.648], [6.902, 9.131, 19.745], [3.291, 3.851, 19.71], [3.133, 8.725, 19.768], [10.223, 8.715, 19.79], [5.582, 6.479, 16.649], [8.618, 1.149, 16.139], [8.499, 6.347, 23.032], [4.995, 7.595, 21.454], [1.498, 10.126, 21.64], [8.356, 7.975, 15.61], [3.247, 2.388, 23.416], [8.494, 2.348, 21.456], [1.876, 2.337, 17.836], [3.717, 1.563, 17.928], [6.751, 7.637, 23.41], [8.498, 1.096, 23.04], [5.0, 10.122, 21.653], [3.248, 3.756, 21.94], [7.858, 9.887, 15.272], [7.257, 7.629, 17.328], [4.857, 0.197, 18.933], [6.901, 4.723, 17.508], [6.748, 9.009, 21.938], [10.248, 9.012, 21.926], [3.289, 8.916, 15.723], [5.081, 4.604, 19.081], [8.803, 6.031, 19.128], [4.999, 6.342, 23.037], [3.242, 7.64, 23.407], [10.241, 2.392, 23.418], [8.494, 7.597, 21.447], [1.436, 7.85, 19.206], [1.575, 6.01, 18.78], [10.25, 5.203, 23.46], [4.998, 4.871, 21.647], [8.079, 1.979, 17.876], [10.249, 7.643, 23.397], [5.007, 8.572, 19.12], [4.995, 2.344, 21.457], [3.247, 9.008, 21.932], [8.935, 5.407, 15.254], [6.686, 7.054, 14.84], [10.18, 3.662, 19.841], [4.615, 8.298, 17.206], [8.472, 7.891, 19.065], [10.25, -0.052, 23.458], [6.749, 5.196, 23.46], [5.925, 4.815, 15.159], [4.337, 4.892, 17.17], [8.575, 4.196, 18.603], [3.244, -0.054, 23.461], [3.873, 6.841, 15.16], [8.498, 4.875, 21.645], [1.501, 7.597, 21.443], [6.746, 2.389, 23.411], [10.247, 3.76, 21.941], [6.849, 3.737, 19.865], [4.699, 9.354, 14.396], [6.096, 0.347, 13.675], [6.703, 1.329, 19.64], [1.606, 8.565, 17.193], [10.223, 4.221, 15.605], [10.422, 0.14, 16.578], [3.551, 4.64, 14.609], [1.532, 1.61, 15.652], [5.384, 2.628, 18.225], [1.834, 9.941, 14.774], [1.782, 9.92, 12.458], [7.522, 5.461, 14.172], [9.554, 8.372, 17.367], [4.996, 7.414, 13.11], [6.133, 9.022, 12.14], [5.415, 6.559, 18.927], [6.895, 1.853, 15.281], [2.786, 7.845, 12.408], [7.36, 4.077, 13.111], [1.433, 4.019, 15.118], [10.27, 4.223, 17.398]]}, "notes_on_the_results": {"known_limit": "Where our DFT code holds a lanthanide's 4f shell in the core, it uses pslibrary's PAW files with an added f projector. That projector was set by agreement with VASP, so a repeat in VASP isn't wholly independent. "}, "run_times": ["melt and quench of 2 cells with the learned potential PET-MAD, 64 runs (164 atoms): 2,030 to 4,439 s each on 4 vCPUs (AMD EPYC, Intel Xeon).", "r²SCAN relaxation in our DFT code, 128 runs (164 atoms): 111 to 1,265 s each on 16 vCPUs (AMD EPYC, Intel Xeon).", "HSE06 single point in our DFT code, 4 runs (164 atoms): 467 to 897 s each on 16 vCPUs (AMD EPYC, Intel Xeon)."]}